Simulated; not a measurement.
{"formula": "La2Ni3RhAs4", "space_group": "P-4m2", "property": "magnetic ground state among collinear orders", "method": {"name": "r²SCAN", "program": "dft", "known_error": "On metals of V to Ni other than oxides and halides in our tests, it told rightly whether a magnet has a net moment or is an antiferromagnet in 82 of 96, made strong magnets' net moments 14% too large on average, and gave moments to 13 of 22 that have no magnetic order. Its competing phases and elements may have used any of our builds. Put on one zero, their energies agreed within 0.13 meV per atom in nine of ten, but about one magnetic run in fifty ended in another state."}, "notes": ["The moments are spins alone, and a site's is that within a sphere whose radius is about 0.4 of its atom's shortest bond.", "A label such as Ni1 counts that element's sites, in the structure's order.", "Moments that are too large can reverse the polarisation's sign, as they do in iron.", "In our tests r²SCAN made most magnetic metals' net moments too large, a few by over half. A weak moment can be several times too large, and even a large one may not be real."], "caution": "Some of these results are doubtful; see the notes after them.", "values": {"magnetic_order": "ferromagnetic", "kind_of_order_is_decided_in_this_method": false, "net_moment_μB_per_formula_unit": 1.14, "magnetisation_T": 0.076, "site_moments_μB": {"Ni1": 0.64, "Rh": 0.42, "As3": 0.04}, "spin_polarisation_at_fermi_level_percent": -11, "list_of_orders": [{"order": "parallel spins", "energy_meV_per_magnetic_atom": 0}, {"order": "spins opposed in none of the Ni1–Rh pairs at 3.01 Å and all of the Ni1–Ni1 pairs at 9.65 Å", "energy_meV_per_magnetic_atom": 2.0}, {"order": "spins opposed in 1/4 of the Ni1–Rh pairs at 3.01 Å and none of the Ni1–Ni1 pairs at 9.65 Å (0.3 μB on Rh)", "energy_meV_per_magnetic_atom": 10.6}]}, "structure": {"cell": {"a": 4.26, "c": 9.62}, "sites": [["La", "2g", 0, 0.5, 0.2533], ["Ni", "1a", 0, 0, 0], ["Ni", "2g", 0, 0.5, 0.6123], ["Rh", "1b", 0.5, 0.5, 0], ["As", "1c", 0.5, 0.5, 0.5], ["As", "1d", 0, 0, 0.5], ["As", "2g", 0, 0.5, 0.8621]], "relaxed_in": "r²SCAN", "starting_structure": "a calculated one from the Alexandria database"}, "ground_state": {"method": "r²SCAN", "program": "dft", "energy_above_hull_meV_per_atom": 25}, "notes_on_the_results": {"notes": ["By their coarse meshes of k-points, the list's energies can be several meV off.", "The polarisation is averaged over about 0.1 eV, and is negative since it favours the minority spin.", "The magnetic order is undecided, since the lowest states are too close to rank with confidence. One of them has opposed spins and no net moment, and the values are for another.", "This is the lowest state found from 11 collinear starts. The list's distances and energies, per magnetic atom, are from rougher runs with fewer k-points, on the structure relaxed from parallel spins. With the two compared states relaxed and with the full k-points, the best other state lies 1.1 meV per magnetic atom higher. The list leaves out further states, from +11.1 up. The atoms that count as magnetic here are 1/3 of the Ni and all of the Rh."]}}